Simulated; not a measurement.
{"formula": "NaAg2PS4", "space_group": "I-42m", "property": "band gap", "method": {"name": "HSE06, without phonons or spin–orbit coupling, but for the values that name the coupling", "program": "dft", "known_error": "In our tests on 80 compounds of Cu or Ag, HSE06 missed the measured gap by 0.35 eV on average, and was usually too narrow."}, "notes": ["Coordinates of k are in the reciprocal axes of the conventional cell."], "values": {"band_gap_eV": 2.73, "gap_type": "indirect", "valence_top_at": "zone-boundary point k = (0.5, 0.5, 0)", "conduction_bottom_at": "Γ", "least_direct_gap_eV": 3.2, "least_direct_gap_at": "Γ", "band_gap_with_spin_orbit_eV": 2.73}, "structure": {"cell": {"a": 6.134, "c": 9.545}, "sites": [["Na", "2a", 0, 0, 0], ["Ag", "4d", 0, 0.5, 0.25], ["P", "2b", 0, 0, 0.5], ["S", "8i", 0.1968, 0.1968, 0.3801]], "relaxed_in": "r²SCAN", "starting_structure": "a calculated one, made by putting other elements into a structure from the Materials Project or the Crystallography Open Database and relaxing it with the learned potential PET-OMat"}, "ground_state": {"method": "r²SCAN", "program": "dft", "energy_above_hull_meV_per_atom": 0, "band_gap_eV": 2.03, "magnetic_order": "none"}, "notes_on_the_results": {"notes": ["Spin–orbit coupling doesn't change the gap in r²SCAN on this structure, and so is taken not to change HSE06's."]}, "run_times": {"this_property": ["HSE06 single point with band energies (8 atoms, 75 k-points, bands at 6 k-points): 12 s on 16 vCPUs (AMD EPYC).", "r²SCAN+SOC single point with band energies (8 atoms, 75 k-points, with a search for the band edges over many further k-points): 14 s on 16 vCPUs (AMD EPYC).", "Together these used 6.9 vCPU-minutes.", "Of these, the runs added for a study of the band edges with spin–orbit coupling (methods run: r²SCAN+SOC) used 3.7 vCPU-minutes.", "A calculation may also rest on runs that weren't added for it."]}}